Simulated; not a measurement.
{"formula": "BiScMoO6", "space_group": "P-31c", "property": "orbital make-up of the electronic states", "method": {"name": "r²SCAN, with Löwdin's projections of the states", "program": "our DFT code", "known_error": "In our tests on 61 crystals, our DFT code and VASP agreed within 0.05 eV on a centre and 1 point on a share nine times in ten, but another choice of orbitals often changes a share by 10 to 60% of itself, and typically moves a centre by 0.1 eV, or by 0.3 for an early metal's d and 0.7 for a metal's p."}, "notes": ["Our DFT code projects the states on free atoms' orbitals, made orthogonal by Löwdin's method, and our own script averages over energy, so counts and shares are approximate.", "A shell's centre is the mean energy of the middle 80% of its filled states, over all its element's atoms, and its marks are the means around their 10% and 90% points. Its count includes its share of the bonds, so a formally empty shell has one too.", "What a shell has below the lowest energy that is counted, as in the 2s bands of N, O and F, is left out, so its count can be short.", "Energies are from the valence-band top, and states are counted down to −12 eV, or −17 for Bi 6s. A shell may have gaps between its marks, so its centre is a mean and needn't be a level. Weight in a distant band can pull a mark far out, and the centre too.", "The shares of the highest filled and the lowest empty state are means over any states that are degenerate with them. Those within 0.3 eV can differ, since a flatter band nearby can outweigh that state.", "The rest of the states lies in shells that aren't named, such as most elements' outer s, or in no orbital, as between the atoms. Most metals' empty p shells aren't projected on, so their neighbours' counts and shares take in part of that weight.", "The d shell of Sc is wide enough to take in part of the neighbours' states, so its weight in the filled states can be too high.", "These states are calculated without spin–orbit coupling, which would split Bi 6p.", "The remaining notes are on the crystal's structure and ground state.", "With spin–orbit coupling a gap in r²SCAN is usually too narrow, so it needn't be nearer the real one than the gap without."], "values": {"filled_shells": {"Bi 6s": {"electrons_per_atom": 1.8, "centre_eV": -8.76, "lower_mark_eV": -10.3, "upper_mark_eV": -1.2}, "Bi 6p": {"electrons_per_atom": 1.1, "centre_eV": -4.82, "lower_mark_eV": -6.2, "upper_mark_eV": -2.8}, "Sc 3d": {"electrons_per_atom": 1.2, "centre_eV": -3.8, "lower_mark_eV": -5.8, "upper_mark_eV": -2.0}, "Mo 4d": {"electrons_per_atom": 3.3, "centre_eV": -5.37, "lower_mark_eV": -6.2, "upper_mark_eV": -3.5}, "O 2p": {"electrons_per_atom": 4.9, "centre_eV": -3.4, "lower_mark_eV": -5.8, "upper_mark_eV": -1.7}}, "shares_within_0.3_eV_of_the_valence_band_top_percent": {"O 2p": 78, "Bi 6s": 18, "Mo 4d": 1, "the rest": 2}, "shares_within_0.3_eV_of_the_conduction_band_bottom_percent": {"Mo 4d": 59, "O 2p": 20, "Bi 6p": 15, "Sc 3d": 2, "the rest": 4}, "shares_of_the_highest_filled_state_percent": {"O 2p": 79, "Bi 6s": 19, "the rest": 2}, "shares_of_the_lowest_empty_state_percent": {"Mo 4d": 61, "Bi 6p": 18, "O 2p": 15, "Sc 3d": 2, "the rest": 4}}, "structure": {"cell": {"a": 5.303, "c": 9.745}, "sites": [["Bi", "2b", 0, 0, 0], ["Sc", "2c", "1/3", "2/3", 0.25], ["Mo", "2d", "2/3", "1/3", 0.25], ["O", "12i", 0.0238, 0.3769, 0.6398]], "relaxed_in": "r²SCAN", "starting_structure": "a calculated one from the Alexandria database"}, "ground_state": {"method": "r²SCAN", "program": "our DFT code", "energy_above_hull_meV_per_atom": 75, "magnetic_order": "none"}, "notes_on_the_results": {"notes": ["The remaining notes are on the crystal's structure and ground state.", "At its size, the gap in r²SCAN is typically 20 to 40% too narrow, by our tests, and can be under half the real one."]}, "run_times": {"this_property": ["Our DFT code, r²SCAN single point with density of states (18 atoms, 108 k-points, 864-point k-mesh for the density of states): 20 s on 16 vCPUs (AMD EPYC)."]}}